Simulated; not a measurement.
{"material": "amorphous Sb₂₁S₆₅Te₁₄", "family": "infrared chalcogenide glasses", "design": {"base": "S", "second": "Sb", "second_percent": 21, "third": "Te", "third_percent": 14, "fourth": null, "fourth_percent": 0}, "nominal_atomic_percent": {"S": 65.0, "Sb": 21.0, "Te": 14.0}, "method": "A learned potential (a NEP) made 4 melts of about 100 atoms at 1400 K. The DFT code then cooled them on r²SCAN+rVV10's own forces, from 1200 to 300 K at 14 K/ps under 0.3 GPa, at Γ, with large-core PAW datasets, a cutoff of 300 eV, a smearing of 0.15 eV, steps of 7 fs and a loose convergence of the electrons. It then relaxed the atoms and the volume at 0 K, with its usual datasets. The load was chosen to bring six trial glasses near their measured densities when a learned potential cooled them. So fast a quench leaves more disorder than a real glass has, and the composition may really crystallise or unmix. The DFT code calculated the cells in r²SCAN+rVV10 at Γ, without spin. A cell counts as relaxed if no force is over 0.15 eV/Å. A learned potential proposes how the ions follow a strain or a field, and directions in which it slides are pinned. That can leave one cell's modulus a fifth too high. The moduli are Voigt's averages, an upper bound. Neighbours are counted within 0.4 Å of the sum of their covalent radii but not across four-membered rings, and their means are over the atoms. The mean bond length averages each kind of bond's median. The formation energy is from the elements' crystals, in the same build and at the same cutoff but on their own k-meshes, with no correction. The electrons' responses are plain r²SCAN's. ε∞ and the Born charges are by perturbation theory, on a shifted 2×2×2 mesh. The spectrum is the DFT code's, of independent electrons on a 2×2×2 mesh, with the empty bands raised by HSE06's shift. Tauc's line is fitted where α is 100,000 to 400,000 per cm. The index is at 1550 nm, from that spectrum alone. The index leaves out the defects' absorption, below the Tauc gap or under 0.25 eV in r²SCAN. From that cut up to the foot of the range of Tauc's fit, or to 0.2 eV above the cut if that is higher, ε₂ is capped by a curve of Tauc's form, (1 − cut/E)², which is scaled to meet the spectrum there, so that ε₂ falls to zero with no step. That shape is a choice. The index's standard error holds the cut and the cap still. A nearly gapless cell's index can be a fifth from the others'. In plain r²SCAN the mean gap of the cells is 1.25 eV at Γ, but 1.14 eV on the spectrum's mesh, so a gap at Γ can overstate a cell's band gap.", "check_against_measurements": "None of these values has been checked against measurements.", "density_g_per_cm3": {"mean": 3.638, "standard_error": 0.028, "cells": 4}, "youngs_modulus_gpa": null, "refractive_index": {"mean": 2.64, "standard_error": 0.02, "cells": 4}, "static_dielectric_constant": {"mean": 13.285, "standard_error": 0.629, "cells": 4}, "tauc_gap_ev": {"mean": 1.594, "standard_error": 0.038, "cells": 4}, "mean_coordination": {"mean": 2.25, "standard_error": 0.018, "cells": 4}, "mean_bond_length_angstrom": {"mean": 2.402, "standard_error": 0.002, "cells": 4}, "formation_energy_ev_per_atom": {"mean": -0.056, "standard_error": 0.003, "cells": 4}, "reuss_lower_bound_on_youngs_modulus_gpa": null, "neighbours": {"S": {"S": {"number": 0.715, "median_distance_angstrom": 2.061}, "Sb": {"number": 0.973, "median_distance_angstrom": 2.486}, "Te": {"number": 0.319, "median_distance_angstrom": 2.429}}, "Sb": {"S": {"number": 3.012, "median_distance_angstrom": 2.486}, "Te": {"number": 0.06, "median_distance_angstrom": 2.882}}, "Te": {"S": {"number": 1.482, "median_distance_angstrom": 2.429}, "Sb": {"number": 0.089, "median_distance_angstrom": 2.882}, "Te": {"number": 0.571, "median_distance_angstrom": 2.779}}}, "spectrum": {"note": "Near and below the gap it includes the defect states that so fast a quench leaves. There one cell's transition can dominate, and so coarse a mesh can exaggerate it.", "photon_energy_ev": [0.6, 1.1, 1.6, 2.1, 2.6, 3.1, 3.6, 4.1, 4.6], "epsilon_2": [0.0, 0.0, 0.09, 1.593, 3.946, 6.199, 7.495, 8.477, 8.448]}, "each_cells_hse06_gap_between_levels_at_gamma_ev": [1.883, 1.597, 1.736, 1.626], "hse06_shift_of_the_spectrum_ev": 0.514, "each_cells_refractive_index": [2.646, 2.654, 2.582, 2.676], "notes_on_the_results": {"why_null": "Values of youngs_modulus_gpa and reuss_lower_bound_on_youngs_modulus_gpa that aren't known to be sound are left out.", "remarks": ["HSE06's highest filled and lowest empty levels at Γ may be a defect's.", "HSE06's shift is how much further apart it puts the six levels on each side of the gap, on average, than r²SCAN does.", "Tauc's line is fitted to the cells' mean r²SCAN spectrum of independent electrons, raised by HSE06's shift, where α is 100,000 to 400,000 cm⁻¹.", "The cells that have a spectrum have a mean density of 3.638 g/cm³.", "The index depends on the place and the shape of its cut. With a linear ramp from 0.2 eV below the cut to 0.2 eV above it, in place of the cap, it would be 2.647."]}, "run_times": ["melt and quench on a learned NEP in LAMMPS, and an anneal on PET-MAD-S 1.6, of which only 4 hot melts are used here, 6 runs (97 to 103 atoms): 727 to 1,325 s each on 4 vCPUs (AMD EPYC, Intel Xeon).", "r²SCAN+rVV10 dynamics in the DFT code, for one of a quench's four stages, 16 runs (97 to 103 atoms): 248 to 466 s each on one H100.", "r²SCAN+rVV10 relaxation, 4 runs (97 to 103 atoms): 69 to 99 s each on 8 vCPUs (AMD EPYC).", "r²SCAN optical spectrum and HSE06 levels in the DFT code, 4 runs (97 to 103 atoms): 75 to 290 s each on 16 vCPUs (AMD EPYC, Intel Xeon).", "r²SCAN+rVV10 elastic constants in the DFT code, with the ions' moves proposed by the learned potential PET-MAD-S 1.6, 4 runs (97 to 103 atoms): 151 to 318 s each on 16 vCPUs (AMD EPYC, Intel Xeon).", "r²SCAN response to a field in the DFT code, 4 runs (97 to 103 atoms): 16 to 18 s each on one H100.", "r²SCAN+rVV10 force constants in the DFT code, along moves proposed by the learned potential PET-MAD-S 1.6, 4 runs (97 to 103 atoms): 121 to 187 s each on 16 vCPUs (AMD EPYC, Intel Xeon)."]}